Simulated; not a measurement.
{"formula": "Ni2CrTe3", "space_group": "P2_1/m", "property": "band gap", "method": {"name": "HSE06, without phonons or spin–orbit coupling", "program": "dft", "known_error": "In our tests HSE06 gave no result for about one crystal in 500."}, "notes": ["The remaining notes are on the crystal's structure and ground state.", "r²SCAN+rVV10 can give a metal moments that are too large, or that the real one lacks, and can choose the wrong order."], "values": {"band_gap_eV": null}, "structure": {"cell": {"a": 7.341, "b": 3.743, "c": 10.023, "beta": 106.15}, "sites": [["Ni", "2e", 0.0428, 0.25, 0.428], ["Ni", "2e", 0.5877, 0.25, 0.0855], ["Cr", "2e", 0.2122, 0.25, 0.7038], ["Te", "2e", 0.5801, 0.25, 0.8311], ["Te", "2e", 0.7256, 0.25, 0.493], ["Te", "2e", 0.945, 0.25, 0.1704]], "relaxed_in": "r²SCAN+rVV10", "starting_structure": "a calculated one from the Alexandria database"}, "ground_state": {"method": "r²SCAN+rVV10", "program": "dft", "energy_above_hull_meV_per_atom": 54, "band_gap_eV": 0.0, "band_gap_with_spin_orbit_eV": 0.0, "magnetic_order": "antiferromagnetic"}, "notes_on_the_results": {"notes": ["HSE06 gave no result. The run of HSE06 didn't finish."]}, "run_times": {"this_property": ["HSE06 single point with band energies, unfinished, 2 runs (24 atoms, 30 k-points, bands at 10 k-points, spin-polarised): 10 h each on 32 vCPUs (AMD EPYC).", "PBEsol+U single point, 4 runs (24 atoms, 6 k-points, spin-polarised): 11 to 30 s each on 4 vCPUs, summing to 71 s.", "PBEsol+U search for the lowest filling of the orbitals (24 atoms, 6 k-points, spin-polarised, light settings): 46 s on 4 vCPUs (Intel Xeon 6975P-C).", "Together these used 640 vCPU-hours."]}}